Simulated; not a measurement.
{"formula": "BiTiSe2", "space_group": "P2/c", "property": "orbital make-up of the electronic states", "method": {"name": "r²SCAN, with Löwdin's projections of the states", "program": "our DFT code", "known_error": "In our tests on 61 crystals, our DFT code and VASP agreed within 0.05 eV on a centre and 1 point on a share nine times in ten, but another choice of orbitals often changes a share by 10 to 60% of itself, and typically moves a centre by 0.1 eV, or by 0.3 for an early metal's d and 0.7 for a metal's p."}, "notes": ["Our DFT code projects the states on free atoms' orbitals, made orthogonal by Löwdin's method, and our own script averages over energy, so counts and shares are approximate.", "A shell's centre is the mean energy of the middle 80% of its filled states, over all its element's atoms, and its marks are the means around their 10% and 90% points. Its count includes its share of the bonds, so a formally empty shell has one too.", "Energies are from the Fermi level, and states are counted down to −17 eV. A shell may have gaps between its marks, so its centre is a mean and needn't be a level. Weight in a distant band can pull a mark far out, and the centre too.", "Densities of states are of both spins, and are converged to about 5%, except beside narrow peaks and in dips. Those at the Fermi level are averaged over about 0.1 eV, so beside a steep edge they take in its tail.", "The rest of the states lies in shells that aren't named, such as most elements' outer s, or in no orbital, as between the atoms. Most metals' empty p shells aren't projected on, so their neighbours' counts and shares take in part of that weight.", "These states are calculated without spin–orbit coupling, which would split Bi 6p and Se 4p."], "caution": "The crystal's structure or ground state is in some doubt; see the notes after the results.", "values": {"filled_shells": {"Bi 6s": {"electrons_per_atom": 1.9, "centre_eV": -10.98, "lower_mark_eV": -12.7, "upper_mark_eV": -6.8}, "Bi 6p": {"electrons_per_atom": 2.8, "centre_eV": -2.87, "lower_mark_eV": null, "upper_mark_eV": -0.5}, "Ti 3d": {"electrons_per_atom": 2.8, "centre_eV": -2.81, "lower_mark_eV": null, "upper_mark_eV": -0.2}, "Se 4p": {"electrons_per_atom": 4.6, "centre_eV": -3.69, "lower_mark_eV": -5.4, "upper_mark_eV": -2.0}}, "states_at_the_fermi_level_per_eV_per_atom": 0.5, "mean_states_per_eV_per_atom_in_ranges_from_the_fermi_level": {"−1.5 to 0 eV": 0.33, "−0.3 to 0 eV": 0.53, "0 to 0.3 eV": 0.56, "0 to 1.5 eV": 0.9}, "shares_at_the_fermi_level_percent": {"Ti 3d": 56, "Bi 6p": 28, "Se 4p": 10, "Bi 6s": 1, "the rest": 4}, "states_at_the_fermi_level_per_eV_per_atom_of_its_element": {"Bi 6s": 0.027, "Bi 6p": 0.57, "Ti 3d": 1.13, "Se 4p": 0.096}}, "structure": {"cell": {"a": 9.227, "b": 3.558, "c": 6.231, "beta": 103.81}, "sites": [["Bi", "2e", 0, 0.1648, 0.25], ["Ti", "2f", 0.5, 0.7477, 0.25], ["Se", "4g", 0.3303, 0.2444, 0.3576]], "relaxed_in": "r²SCAN", "starting_structure": "a calculated one from the Alexandria database"}, "ground_state": {"method": "r²SCAN", "program": "our DFT code", "energy_above_hull_meV_per_atom": 70, "magnetic_order": "antiferromagnetic", "kind_of_order_is_decided_in_this_method": false}, "notes_on_the_results": {"notes": ["Part of Bi 6p lies far down, among the s bands, which pull its lower mark down to −7.6 eV, so that isn't given as a value.", "Part of Ti 3d lies far down, among the s bands, which pull its lower mark down to −7.1 eV, so that isn't given as a value.", "Within 1.5 eV of the Fermi level the density of states, per eV and atom and averaged over about 0.1 eV, is highest (1.23) at +1.00 eV. Within 1.5 eV of the Fermi level it is lowest (0.22) at −0.95 eV.", "The remaining notes are on the crystal's structure and ground state.", "The magnetic order is undecided, since the lowest states are too close to rank with confidence. DFT often gives a metal weak moments that the real one lacks, so this one's may not be real.", "In its magnetic order, a distortion strains the crystal by up to 0.5% and shifts atoms by up to 0.03 Å, which is averaged out in the structure that is given.", "The moments vanish in a run with spin–orbit coupling, so the magnetic order that is given may exist only without it."]}, "run_times": {"this_property": ["Our DFT code, r²SCAN single point with density of states (16 atoms, 120 k-points, 864-point k-mesh for the density of states, spin-polarised): 3.1 min on 16 vCPUs (AMD EPYC)."]}}